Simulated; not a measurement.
{"material": "amorphous As₂₉Ge₂₂Sb₁₀Te₃₉", "nominal_atomic_percent": {"As": 29.0, "Ge": 22.0, "Sb": 10.0, "Te": 39.0}, "how_its_cells_were_made": "A learned potential (a NEP) cooled 6 melts of about 100 atoms (starting temperature 1200 K) at 0.7 K/ps, under 0.3 GPa, and another, PET-MAD, annealed them. VASP, in r²SCAN+rVV10 without spin, then relaxed each glass's atoms and volume at 0 K. The melts were cooled under a load, which was chosen to bring six trial glasses near their measured densities. So fast a quench leaves more disorder than a real glass has, and the composition may really crystallise or unmix.", "cell": "Number 4 of 6. One cell's values scatter about the glass's.", "atoms_in_the_cell": {"As": 30, "Ge": 23, "Sb": 10, "Te": 40}, "structure": {"method": "A learned potential's quench, last relaxed in r²SCAN+rVV10 by our DFT code.", "cubic_cell_side_angstrom": 14.693, "positions_angstrom": {"As": [[4.4, 0.29, 8.46], [11.55, 14.55, 11.55], [3.08, 13.28, 9.71], [2.8, 11.7, 13.28], [0.8, 0.6, 11.66], [14.3, 1.95, 4.17], [8.61, 2.76, 12.07], [6.7, 1.24, 12.3], [14.66, 14.61, 2.8], [11.79, 12.67, 3.67], [12.6, 0.52, 1.49], [6.15, 1.98, 0.61], [13.86, 13.3, 4.8], [2.51, 7.95, 1.55], [8.45, 14.25, 9.35], [10.04, 2.09, 13.96], [9.62, 8.01, 9.07], [8.65, 6.4, 10.7], [6.02, 12.11, 7.36], [7.85, 13.91, 13.21], [6.53, 7.5, 11.48], [2.66, 7.54, 13.79], [2.16, 11.79, 0.94], [11.47, 6.82, 3.04], [1.6, 1.81, 5.68], [12.96, 0.67, 5.9], [10.25, 14.36, 13.67], [10.21, 7.45, 12.29], [13.49, 9.71, 2.36], [11.03, 0.32, 3.41]], "Ge": [[8.84, 9.47, 13.04], [9.85, 1.28, 10.52], [0.99, 4.11, 11.09], [1.08, 13.68, 8.24], [3.65, 11.74, 7.83], [0.12, 10.47, 0.42], [9.84, 7.6, 1.41], [2.34, 8.34, 10.35], [6.4, 0.84, 9.82], [3.86, 10.08, 1.59], [11.96, 6.76, 6.37], [0.41, 8.62, 13.52], [4.91, 2.26, 2.77], [4.08, 4.62, 6.09], [11.34, 4.37, 3.09], [8.23, 12.62, 11.18], [3.69, 3.57, 13.9], [8.53, 1.86, 1.21], [4.64, 9.7, 12.6], [10.32, 12.3, 5.65], [8.86, 3.41, 6.94], [10.35, 8.4, 5.28], [4.23, 6.31, 2.26]], "Sb": [[13.97, 7.06, 2.17], [7.21, 9.91, 8.43], [14.45, 10.15, 6.51], [4.23, 4.71, 8.86], [13.26, 1.58, 12.77], [4.17, 13.97, 13.04], [6.14, 12.58, 4.71], [10.59, 14.48, 7.33], [5.67, 13.97, 0.83], [0.5, 12.43, 11.74]], "Te": [[5.41, 7.77, 9.09], [13.34, 12.22, 13.86], [13.04, 3.99, 11.34], [12.07, 4.17, 5.64], [0.04, 1.42, 7.83], [9.52, 5.82, 14.21], [3.6, 0.04, 2.7], [6.95, 3.28, 8.98], [8.44, 11.0, 4.34], [8.33, 7.39, 6.83], [13.17, 7.05, 14.14], [8.87, 14.17, 2.19], [13.6, 12.56, 8.96], [3.0, 3.93, 1.95], [0.79, 10.54, 3.83], [10.35, 9.95, 0.53], [10.22, 11.03, 11.29], [14.55, 9.31, 11.09], [5.91, 11.46, 10.76], [11.35, 10.3, 7.04], [6.4, 6.1, 0.77], [4.55, 6.87, 4.84], [2.52, 9.35, 7.76], [2.06, 0.95, 13.94], [2.25, 12.97, 6.0], [8.55, 0.93, 5.87], [6.05, 10.21, 0.11], [12.93, 3.17, 1.37], [10.9, 2.74, 8.65], [8.81, 3.85, 2.83], [1.39, 6.01, 9.2], [5.49, 5.17, 12.29], [1.45, 5.12, 13.62], [2.91, 2.25, 9.63], [11.95, 6.74, 8.99], [1.56, 4.36, 5.51], [14.4, 7.45, 5.69], [7.72, 7.46, 2.93], [4.44, 10.38, 4.16], [5.59, 2.64, 5.27]]}}, "density": {"method": "The volume that VASP's r²SCAN+rVV10 gave after the learned potential's quench.", "known_error": "It was about 4% under the measured density in 32 chalcogenide glasses and films.", "g_per_cm3": 5.36}, "thermal_conductivity": {"method": "Calculated by the harmonic theory of Allen and Feldman, in r²SCAN+rVV10 without spin, by our plane-wave PAW DFT code. That relaxed the cell's atoms again at its volume, to 0.003 eV/Å, and found its force constants by perturbation theory, at 300 eV and Γ. They were interpolated to 4×4×4 wavevectors. The long-ranged forces of the Born charges are left out in this cell, where the filled and empty levels at that k-point, which may be a defect's, lie within 0.5 eV, and the levels there are smeared by 0.05 eV. A mode's diffusivity sums its couplings to the others by the heat flux, and we gave that sum's delta function a Gaussian's standard deviation of 0.33 meV, which is four spacings of the lower half of the modes. The modes have Bose–Einstein statistics, and the structure is frozen at every temperature. Anharmonicity, the long free paths of sound waves, any electrons' heat and a film's interfaces are left out.", "known_error": "It usually reads low, and it failed its check on changes. For about 35 chalcogenide glasses and films at room temperature, it gave a median of about 0.75 of the measured value, and 0.6 to 1.15 for eight in ten. Most bulk selenides read about 0.7, as did Ge₂Sb₂Te₅, the best-measured film, while one laboratory's films and two Te-rich glasses mostly read high. It followed the changes among bulk Ge–Ga–Se glasses, but among like tellurides it did worse than assuming none. Other temperatures are unchecked, and many such glasses soften or crystallise below 600 K.", "at_300_k_w_per_m_k": 0.148, "along_x_y_and_z_at_300_k_w_per_m_k": [0.145, 0.148, 0.15], "by_temperature_w_per_m_k": {"100 K": 0.138, "150 K": 0.144, "200 K": 0.146, "250 K": 0.147, "300 K": 0.148, "400 K": 0.148, "500 K": 0.149, "600 K": 0.149}}, "run_times": ["r²SCAN+rVV10 relaxation, perturbation theory and Allen–Feldman sums in our DFT code (103 atoms): 2,689 s on 16 vCPUs (AMD EPYC)."]}